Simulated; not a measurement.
{"formula": "CsSnI3", "space_group": "Pnma", "property": "the gap in a hybrid that is tuned to an exact condition in this crystal", "method": {"name": "an optimally tuned hybrid, starting from the crystal as relaxed in r²SCAN+rVV10", "program": "Our DFT code; Quantum ESPRESSO 7.5 and the patched development version 8.0dev_s227 for the tuning; Wannier90 4.0.3", "run_in": "an optimally tuned hybrid with spin–orbit coupling", "in_general": "It is a PBE-based variant of Wing et al.'s hybrid (arXiv:2012.03278). Exact exchange has a share 1/ε∞ at long range. At short range it is tuned until removing an electron from a valence Wannier function costs its level's depth. Elements beyond Ni bring spin–orbit coupling. On 16 simple solids' measured cells, ours missed measured gaps by 0.13 eV on average, 0.4 at worst, allowing for omitted zero-point motion. Quantum ESPRESSO gives the energies, Wannier90 the function, pydefect the images' term and our DFT code the bands. Our own scripts find the share and the function's level and spread, and take spin–orbit coupling and off-mesh edges from a simpler hybrid.", "caveats": ["With r²SCAN's permittivity in place of a hybrid's, this version's gaps lay 0.1 eV under the published method's on average in 16 solids, and 0.3 eV under at most.", "Two forms have this group. This is the yellow one, and the black perovskite is calculated apart."]}, "notes": ["The crystal as relaxed in r²SCAN+rVV10 was calculated, with no atom moved, in a hybrid based on PBE whose share of exact exchange changes smoothly with the distance between electrons, from one value to another, and is half-way at 1.3 Å. That distance, set by a range parameter of 0.2 per bohr, is held fixed. Quantum ESPRESSO and Wannier90 tuned the share, and our DFT code gave the bands.", "The share at short range was tuned on a Wannier function of the topmost isolated valence bands (9 per formula unit), the one whose mean level was highest in a first trial. Its centre is at I, and its spread is 2.68 Å²."], "structure": {"cell": {"a": 10.393, "b": 4.711, "c": 17.707}, "sites": [["Cs", "4c", 0.0856, 0.25, 0.1694], ["Sn", "4c", 0.3442, 0.25, 0.9383], ["I", "4c", 0.204, 0.25, 0.791], ["I", "4c", 0.3349, 0.25, 0.4993], ["I", "4c", 0.4678, 0.25, 0.1183]], "relaxed_in": "r²SCAN+rVV10", "starting_structure": "a measured one from the Crystallography Open Database"}, "values": {"band_gap_by_the_optimally_tuned_hybrid_in_eV": 3.32, "excess_of_the_least_direct_gap_over_the_band_gap_by_the_optimally_tuned_hybrid_in_eV": 0.07, "tuned_share_of_exact_exchange_at_short_range_in_%": 45.7, "spread_of_the_Wannier_function_that_it's_tuned_on_in_Å²": 2.68}, "notes_on_the_results": {"notes": ["At long range the share is 20.6%, the inverse of the electronic permittivity, which by perturbation theory in r²SCAN is 4.86, the mean of the principal values 4.57, 4.59 and 5.41.", "In exact theory, taking an electron out of the highest filled level costs just that level's depth. A solid's bands are too spread out to show whether a hybrid obeys this, so it is asked of the function. In a cell of 60 atoms, with 0.29 eV added for the hole's periodic images, taking the electron out cost 0.32 eV more than the depth at a share of 28%, and 0.01 eV more than the depth at a share of 45%. A straight line through those gives the tuned share, 45.7%. An error of a tenth in the images' term would move that by 1.6 points.", "Band gap in the tuned hybrid, with spin–orbit coupling: 3.32 eV, indirect, from a point near k = (0, 0.17, 0) to a point near k = (0.42, 0, 0). The least direct gap is 3.39 eV, at a point near k = (0.42, 0, 0). Without the coupling the band gap is 3.49 eV. The change that the coupling makes was found on a coarser k-mesh. Here k is in the reciprocal axes of the conventional cell."]}, "run_times": {"this_calculation": ["Our DFT code, r²SCAN DFPT permittivity and Born charges with their ground state (20 atoms, 20 k-points, further k-points of its own for the field's response): 2.2 min on 16 vCPUs (Intel Xeon).", "pydefect, image-charge correction: 2 s on 4 vCPUs (Intel Xeon).", "Our DFT code, PBE-based global hybrid single point with band energies, 2 runs (20 atoms, bands at 10 k-points): 4.9 min (6 k-points) and 16 min (10 k-points) on 32 vCPUs (Intel Xeon).", "Our DFT code, range-separated hybrid single point, 2 runs (20 atoms): 83 s (6 k-points) and 8.5 min (10 k-points) on 32 vCPUs (Intel Xeon).", "Our DFT code, r²SCAN+SOC single point with band energies (20 atoms, 8 k-points, with a search for the band edges over many further k-points): 2.0 min on 16 vCPUs (Intel Xeon).", "Our DFT code, PBE-based global hybrid+SOC single point with band energies (20 atoms, 6 k-points, bands at 4 k-points): 23 min on 32 vCPUs (AMD EPYC)."]}}